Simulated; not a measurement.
{"formula": "VSb2O5", "space_group": "C2/c", "property": "a calculation that gave no result", "of": {"calculation": "magnetocrystalline anisotropy", "settings": {"functional": "r2SCAN", "self-consistent": false}}, "method": {"name": "magnetocrystalline anisotropy, for the crystal as relaxed in r²SCAN+U (U = 1 eV on V)", "program": "dft"}, "notes": ["The remaining notes are on the crystal's structure and ground state.", "r²SCAN+U can choose the wrong magnetic order, or give one to a crystal that really has none.", "A U can give moments to a compound with one d electron that really has none, as it does the metal SrVO₃, and VO₂, whose ions really pair."], "structure": {"cell": {"a": 18.068, "b": 4.887, "c": 5.511, "beta": 95.34}, "sites": [["V", "4e", 0, 0.1297, 0.25], ["Sb", "8f", 0.161, 0.2182, 0.6516], ["O", "4e", 0, 0.4563, 0.25], ["O", "8f", 0.0708, 0.0006, 0.0239], ["O", "8f", 0.2055, 0.09, 0.3528]], "relaxed_in": "r²SCAN+U (U = 1 eV on V)", "starting_structure": "a measured one from the Crystallography Open Database"}, "ground_state": {"method": "r²SCAN+U", "program": "dft", "energy_above_hull_meV_per_atom": 15, "magnetic_order": "antiferromagnetic"}, "notes_on_the_results": {"notes": ["The anisotropy is not settled, since second variation couldn't be solved, and self-consistent runs alone aren't made for an order of so low a symmetry. The finest k-mesh has 20 points, with a smearing of 0.05 eV."]}, "run_times": {"this_calculation": ["r²SCAN single point with force-theorem magnetic anisotropy, stopped by an error (32 atoms, 20 k-points, spin-polarised): 58 s on 16 vCPUs (AMD EPYC).", "r²SCAN single point (32 atoms, 20 k-points, spin-polarised): 18 s on 16 vCPUs (AMD EPYC).", "pymatgen, Ewald sums of magnetic dipoles: 2 s on 4 vCPUs (Intel Xeon).", "Together these used 20 vCPU-minutes."]}}